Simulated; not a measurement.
{"formula": "ZnS", "space_group": "P3m1", "property": "vacancy", "of": {"defect": "Zn vacancy", "site": ["Zn", "1a", 0, 0, 0.2504], "charge": 0}, "method": {"name": "r²SCAN supercell, relaxed in a fixed cell", "program": "dft", "known_error": "In 25 pure metals the vacancy's energy was 0.3 eV from the measured one on average and up to 1.1 eV off, and five vacancies other than O's in compounds with a gap were 0.2 to 1.1 eV too low; no alloy or metallic compound was checked, and of magnetic compounds only two oxides, whose O vacancies were 0.3 and 0.9 eV too high."}, "notes": ["It is in a supercell of 112 atoms that repeats every 10.1 Å.", "In the compound the chemical potential of Zn is at most its element's, and wherever it is lower, the vacancy costs less by as much.", "Only the neutral defect was calculated, though in a crystal with a gap a charged one may cost less.", "An element's sites are numbered in the order in which the structure lists them.", "The remaining notes are on the crystal's structure and ground state.", "The gap in r²SCAN is typically 20 to 30% too narrow, by our tests."], "caution": "Some of these results are doubtful; see the notes after them.", "values": {"formation_energy_with_its_atom_put_in_its_element_eV": 4.66, "the_same_with_no_atom_moved_eV": 4.78, "element_as": "hcp Zn (space group P6_3/mmc)", "change_of_net_moment_muB": null}, "structure": {"cell": {"a": 3.81, "c": 24.91}, "sites": [["Zn", "1a", 0, 0, 0], ["Zn", "1a", 0, 0, 0.2504], ["Zn", "1a", 0, 0, 0.6253], ["Zn", "1b", "1/3", "2/3", 0.1251], ["Zn", "1b", "1/3", "2/3", 0.3755], ["Zn", "1b", "1/3", "2/3", 0.7502], ["Zn", "1c", "2/3", "1/3", 0.5004], ["Zn", "1c", "2/3", "1/3", 0.8751], ["S", "1a", 0, 0, 0.0937], ["S", "1a", 0, 0, 0.3442], ["S", "1a", 0, 0, 0.719], ["S", "1b", "1/3", "2/3", 0.2189], ["S", "1b", "1/3", "2/3", 0.4691], ["S", "1b", "1/3", "2/3", 0.8439], ["S", "1c", "2/3", "1/3", 0.594], ["S", "1c", "2/3", "1/3", 0.9688]], "relaxed_in": "r²SCAN", "starting_structure": "a calculated one from the Materials Project"}, "ground_state": {"method": "r²SCAN", "program": "dft", "energy_above_hull_meV_per_atom": 0, "magnetic_order": "none"}, "notes_on_the_results": {"notes": ["Of the sites that DFT relaxed, the cheapest is Zn2.", "Relaxing moves the nearest atoms: 4 S by 0.06 Å inwards.", "It has a moment of 1.36 μB. This cell's electrons don't divide between the spins in whole numbers, as a lone defect's would, so its moment is unsure. The crystal's gap in r²SCAN is 2.72 eV, and the vacancy leaves 2.0 empty states about 0.1 eV above the valence band.", "A learned potential (PET-OMat) gave DFT its first guesses, and found no other low minimum by pushing the atoms around this vacancy. Six further starting structures for DFT, on three of the sites, had a new bond between two of the vacancy's anions. Those gave no clearly lower form. Also relaxed: Zn6 from its first guess, at the same energy (its largest move is Zn's 0.08 Å); Zn3 from its first guess, at the same energy (its largest move is Zn's 0.08 Å); Zn8 from its first guess, 0.01 eV higher (its largest move is Zn's 0.08 Å); Zn4, 0.01 eV higher; Zn5, at the same energy; Zn7, 0.01 eV higher; Zn1, 0.01 eV higher; Zn6 from a starting structure with bonded anions, 0.15 eV higher; Zn3 from a starting structure with bonded anions, 0.15 eV higher; Zn8 from a starting structure with bonded anions, 0.15 eV higher; Zn6 from a starting structure with bonded anions, 0.18 eV higher; Zn3 from a starting structure with bonded anions, 0.18 eV higher; and 1 more. A hybrid might put the form with bonded anions lowest, since a functional without exact exchange favours holes that are spread out. HSE with 34.5% exact exchange and spin–orbit coupling puts the Te–Te pair of CdTe's Cd vacancy 0.52 eV under the tetrahedral form (Kavanagh et al., arXiv:2103.00984)."]}, "run_times": {"this_property": ["The learned potential PET-OMat, relaxations of a supercell with a vacancy (111 atoms, 8 defect positions): 1.9 min on 16 vCPUs (AMD EPYC).", "r²SCAN relaxation in a fixed cell, 23 runs (4 k-points): from 27 s (111 atoms, 4 steps) to 97 s (111 atoms, spin-polarised, 3 steps) on 16 vCPUs, summing to 21 min.", "r²SCAN single point, 44 runs (111 atoms, spin-polarised): from 45 s (4 k-points) to 3.3 min (9 k-points) on 16 vCPUs (AMD EPYC), summing to 61 min.", "r²SCAN single point, 2 runs (16 atoms): 12 s (28 k-points) and 21 s (63 k-points) on 4 vCPUs (AMD EPYC).", "Together these used 22 vCPU-hours.", "Its runs, timed or not, include those on the perfect crystal, but not any shared ones behind its element's energy."]}}